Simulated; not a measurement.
{"material": "amorphous Be₀.₇In₀.₃O₁.₁₅ on Si", "family": "amorphous insulators on silicon, germanium and other cubic channels", "design": {"channel": "Si", "host": "Be", "guest": "In", "share": 0.3, "nitrogen": 0}, "what": "one periodic stack of amorphous Be₀.₇In₀.₃O₁.₁₅ and Si(001), with two interfaces", "formula": "Be51In22O100Si88", "method": "A stack is periodic, with two abrupt interfaces on Si(001), and has no native oxide, interlayer, hydrogen or fixed charge. The insulator has just enough extra anions to take the electrons of the faces' cut bonds. The insulator was melted and quenched between the faces by the learned potential PET-MAD, with every mass set to 25 u, under restraints that keep the channel whole, its back bonds free of anions, the anions apart and the film unpolarised. Then r²SCAN relaxed it for up to about eight steps at one k-point, with the channel's inner planes held, and lined up the two sides by the potentials at their atoms. The insulator's edges are medians over 6 cells of the glass alone, which PET-MAD quenched and r²SCAN relaxed. They are from PBE0 with 1/ε∞ of exact exchange, in one snapshot of PET-MAD's zero-point and 300 K vibrations. The channel's edges are HSE06's at r²SCAN's lattice, with the valence edge raised as spin–orbit coupling raises r²SCAN's. The code is our DFT code, but for the channel's lattice and spin–orbit shift and the glass's ε∞, which are VASP's.", "check_against_measurements": {"summary": "This method failed its check, against internal photoemission from one group on 12 channels and photoemission from seven groups on silicon. Between channels, a change in the insulator's conduction edge over the channel's valence edge was 0.68 eV off (root mean square), where 0.5 was allowed and predicting no change gives 0.70. A change of insulator was 0.69 eV off for electrons, against 0.64, and 0.87 for holes, against 0.92. Without silica, both were about twice as far off as predicting no change. Against internal photoemission, the conduction edges of insulators other than silica lay 0.5 eV too low on silicon, on average, and 0.5 eV too high on germanium. Barriers for holes were 0.7 eV too high on average, and Al₂O₃'s and HfO₂'s on silicon 0.9 to 2.3 eV too high. Nine of the alloy channels weren't compared, SiGe among them. The channel's gap, which the barrier for electrons subtracts, is unchecked, as are the density, the permittivity and the bonds.", "properties": {}}, "caveats": ["The potential feels no long-range field, and it sets where the ions near the interface end up, and so the interface's dipole. Melting eight pairs again in r²SCAN moved their mean barriers by up to 0.7 eV, and the standard errors leave that out.", "A stack has a gap if r²SCAN gives it over 0.3 eV at its one k-point. The others are averaged in, and the mean is unsound if they are the majority.", "By our own rule, a cell is partly crystallised if its cations' strongest Bragg peak is over half a perfect crystal's. Glassy ones have 0.15 to 0.4 of it, and some lie between.", "The hybrid's gaps of these glasses can miss those of real films by about 2 eV either way. Silica's is 9.9 eV against a measured 8.9 (Afanas'ev and Stesmans, 2000)."], "this_stack": {"electron_barrier_ev": null, "hole_barrier_ev": null, "r2scan_gap_at_one_k_point_ev": 0.091}, "mean_of_all_stacks": {"electron_barrier_ev": null, "hole_barrier_ev": null, "percent_with_a_gap": 0.0}, "partly_crystallised": false, "strongest_bragg_peak_of_the_cations": 0.116, "mean_atom_of_the_channel_faces": {"bonds_to_insulator_anions": 2.125, "bonds_to_insulator_cations": 0.0, "bonds_along_the_face": 0.0, "share_with_under_four_bonds": 0.0}, "largest_force_left_ev_angstrom": 0.071, "quench_ps": 15.0, "structure_from_learned_potential": {"lattice_angstrom": [[10.88, 0.0, 0.0], [0.0, 10.88, 0.0], [0.0, 0.0, 31.148]], "sites_fractional": [["Si", 0.9783, 0.9833, 0.4445], ["Si", 0.2708, 0.2667, 0.4381], ["Si", 0.0076, 0.5329, 0.4419], ["Si", 0.2422, 0.7011, 0.4477], ["Si", 0.5135, 0.0163, 0.4357], ["Si", 0.7081, 0.2364, 0.4366], ["Si", 0.4266, 0.5018, 0.4493], ["Si", 0.778, 0.7725, 0.4349], ["Si", 0.1278, 0.3878, 0.3984], ["Si", 0.3715, 0.1248, 0.393], ["Si", 0.129, 0.8706, 0.3995], ["Si", 0.3798, 0.6346, 0.3905], ["Si", 0.6077, 0.3885, 0.3959], ["Si", 0.8731, 0.1315, 0.3984], ["Si", 0.6308, 0.8797, 0.3935], ["Si", 0.8795, 0.6305, 0.3913], ["Si", 0.0026, 0.2552, 0.3534], ["Si", 0.2451, 0.9964, 0.3515], ["Si", 0.0066, 0.7558, 0.35], ["Si", 0.2514, 0.503, 0.35], ["Si", 0.5005, 0.2529, 0.3501], ["Si", 0.7551, 0.0063, 0.3502], ["Si", 0.5075, 0.7561, 0.3488], ["Si", 0.7474, 0.4986, 0.3513], ["Si", 0.125, 0.125, 0.3056], ["Si", 0.375, 0.375, 0.3056], ["Si", 0.125, 0.625, 0.3056], ["Si", 0.375, 0.875, 0.3056], ["Si", 0.625, 0.125, 0.3056], ["Si", 0.875, 0.375, 0.3056], ["Si", 0.625, 0.625, 0.3056], ["Si", 0.875, 0.875, 0.3056], ["Si", 0.0, 0.0, 0.262], ["Si", 0.25, 0.25, 0.262], ["Si", 0.0, 0.5, 0.262], ["Si", 0.25, 0.75, 0.262], ["Si", 0.5, 0.0, 0.262], ["Si", 0.75, 0.25, 0.262], ["Si", 0.5, 0.5, 0.262], ["Si", 0.75, 0.75, 0.262], ["Si", 0.125, 0.375, 0.2183], ["Si", 0.375, 0.125, 0.2183], ["Si", 0.125, 0.875, 0.2183], ["Si", 0.375, 0.625, 0.2183], ["Si", 0.625, 0.375, 0.2183], ["Si", 0.875, 0.125, 0.2183], ["Si", 0.625, 0.875, 0.2183], ["Si", 0.875, 0.625, 0.2183], ["Si", 0.0, 0.25, 0.1746], ["Si", 0.25, 0.0, 0.1746], ["Si", 0.0, 0.75, 0.1746], ["Si", 0.25, 0.5, 0.1746], ["Si", 0.5, 0.25, 0.1746], ["Si", 0.75, 0.0, 0.1746], ["Si", 0.5, 0.75, 0.1746], ["Si", 0.75, 0.5, 0.1746], ["Si", 0.125, 0.125, 0.131], ["Si", 0.375, 0.375, 0.131], ["Si", 0.125, 0.625, 0.131], ["Si", 0.375, 0.875, 0.131], ["Si", 0.625, 0.125, 0.131], ["Si", 0.875, 0.375, 0.131], ["Si", 0.625, 0.625, 0.131], ["Si", 0.875, 0.875, 0.131], ["Si", 0.0058, 0.9947, 0.0856], ["Si", 0.2492, 0.2489, 0.0865], ["Si", 0.9975, 0.5037, 0.0859], ["Si", 0.2514, 0.7491, 0.0864], ["Si", 0.4956, 0.004, 0.0904], ["Si", 0.7494, 0.2474, 0.0882], ["Si", 0.5038, 0.4955, 0.0865], ["Si", 0.7574, 0.7431, 0.0865], ["Si", 0.1228, 0.3739, 0.0444], ["Si", 0.3718, 0.1185, 0.0435], ["Si", 0.1303, 0.8707, 0.0385], ["Si", 0.3799, 0.6218, 0.0444], ["Si", 0.6231, 0.3641, 0.0421], ["Si", 0.8748, 0.1207, 0.0461], ["Si", 0.6252, 0.8779, 0.0527], ["Si", 0.8764, 0.623, 0.0359], ["Si", 0.9789, 0.2613, 0.003], ["Si", 0.2849, 0.9712, 0.9967], ["Si", 0.0359, 0.7245, 0.9912], ["Si", 0.2394, 0.5104, 0.0021], ["Si", 0.5188, 0.2099, 0.9997], ["Si", 0.7314, 0.0068, 0.0062], ["Si", 0.4976, 0.7697, 0.0074], ["Si", 0.7677, 0.4616, 0.9978], ["Be", 0.4857, 0.1963, 0.5694], ["Be", 0.3454, 0.9091, 0.5103], ["O", 0.0903, 0.6584, 0.4628], ["O", 0.8499, 0.6967, 0.5858], ["In", 0.9206, 0.6628, 0.8845], ["O", 0.3807, 0.363, 0.7957], ["Be", 0.1476, 0.4858, 0.6592], ["O", 0.4499, 0.1426, 0.6143], ["O", 0.6619, 0.4329, 0.563], ["O", 0.45, 0.5095, 0.7112], ["O", 0.7372, 0.1376, 0.6431], ["Be", 0.6431, 0.8089, 0.6594], ["Be", 0.8952, 0.8337, 0.5947], ["In", 0.0141, 0.2681, 0.747], ["In", 0.4707, 0.5022, 0.554], ["O", 0.2721, 0.2169, 0.8959], ["O", 0.0246, 0.0351, 0.4931], ["O", 0.5232, 0.5389, 0.4883], ["In", 0.8324, 0.4086, 0.5292], ["O", 0.394, 0.8674, 0.9882], ["O", 0.4897, 0.3849, 0.8897], ["O", 0.2552, 0.0169, 0.9471], ["O", 0.7976, 0.0111, 0.8415], ["O", 0.6115, 0.8659, 0.8978], ["Be", 0.0912, 0.8057, 0.6088], ["O", 0.844, 0.6962, 0.6949], ["O", 0.7499, 0.0331, 0.7603], ["O", 0.339, 0.2851, 0.6815], ["Be", 0.0969, 0.7301, 0.8051], ["O", 0.5402, 0.0937, 0.8089], ["O", 0.0742, 0.6916, 0.7164], ["Be", 0.816, 0.1103, 0.8032], ["O", 0.5603, 0.6219, 0.8952], ["In", 0.0952, 0.1555, 0.9061], ["O", 0.6958, 0.634, 0.7667], ["O", 0.602, 0.8578, 0.7736], ["Be", 0.5623, 0.4927, 0.8734], ["In", 0.7065, 0.3187, 0.6129], ["In", 0.7873, 0.8576, 0.8027], ["O", 0.5198, 0.0553, 0.7248], ["Be", 0.2875, 0.8318, 0.6722], ["O", 0.4503, 0.0353, 0.894], ["O", 0.4508, 0.8984, 0.5578], ["Be", 0.8676, 0.8378, 0.6814], ["In", 0.1252, 0.0254, 0.8059], ["O", 0.6027, 0.3143, 0.733], ["Be", 0.4678, 0.8954, 0.8997], ["O", 0.7076, 0.4911, 0.6883], ["O", 0.2557, 0.503, 0.5464], ["Be", 0.5951, 0.0062, 0.7664], ["O", 0.6005, 0.7186, 0.698], ["Be", 0.9792, 0.6609, 0.6791], ["O", 0.7354, 0.2773, 0.4869], ["O", 0.9618, 0.097, 0.7821], ["O", 0.884, 0.1602, 0.708], ["O", 0.8078, 0.9494, 0.5886], ["In", 0.8042, 0.3399, 0.8627], ["Be", 0.4046, 0.0445, 0.8078], ["O", 0.7433, 0.9084, 0.6697], ["O", 0.0307, 0.7679, 0.9395], ["Be", 0.7197, 0.6271, 0.6955], ["Be", 0.4486, 0.6651, 0.7056], ["In", 0.3174, 0.0055, 0.5948], ["In", 0.3377, 0.1089, 0.721], ["O", 0.7429, 0.7083, 0.8419], ["O", 0.2514, 0.5402, 0.631], ["O", 0.04, 0.1805, 0.9663], ["O", 0.3708, 0.7954, 0.8928], ["O", 0.2695, 0.925, 0.7107], ["In", 0.2314, 0.3256, 0.5366], ["Be", 0.3618, 0.1237, 0.9201], ["O", 0.7174, 0.6912, 0.4716], ["In", 0.6349, 0.0574, 0.8728], ["O", 0.866, 0.3385, 0.6529], ["O", 0.4657, 0.222, 0.9502], ["In", 0.6741, 0.1564, 0.7061], ["O", 0.2109, 0.2086, 0.483], ["O", 0.9488, 0.4678, 0.4831], ["Be", 0.2654, 0.2787, 0.7981], ["Be", 0.1991, 0.2425, 0.667], ["In", 0.9342, 0.0693, 0.5599], ["O", 0.7599, 0.2429, 0.8079], ["O", 0.978, 0.8245, 0.6433], ["O", 0.2656, 0.7963, 0.49], ["O", 0.6952, 0.4936, 0.9539], ["O", 0.7655, 0.7067, 0.9216], ["Be", 0.9587, 0.5984, 0.5945], ["Be", 0.4682, 0.8001, 0.7902], ["O", 0.2913, 0.1317, 0.7916], ["O", 0.0995, 0.7107, 0.8568], ["Be", 0.207, 0.5709, 0.5849], ["O", 0.913, 0.4286, 0.7345], ["O", 0.6092, 0.687, 0.5453], ["In", 0.874, 0.5671, 0.7776], ["O", 0.554, 0.3371, 0.6525], ["O", 0.3806, 0.3575, 0.4576], ["O", 0.3258, 0.5781, 0.857], ["O", 0.4109, 0.6587, 0.5877], ["Be", 0.1799, 0.5797, 0.8476], ["O", 0.2965, 0.5681, 0.4663], ["O", 0.8776, 0.3628, 0.9855], ["O", 0.6366, 0.4725, 0.8314], ["O", 0.1649, 0.5998, 0.7888], ["Be", 0.1475, 0.5853, 0.737], ["O", 0.4166, 0.3138, 0.5578], ["Be", 0.618, 0.6455, 0.4991], ["Be", 0.6409, 0.6197, 0.8146], ["Be", 0.1535, 0.0965, 0.5122], ["In", 0.5736, 0.3028, 0.7977], ["In", 0.0838, 0.9969, 0.6703], ["Be", 0.6943, 0.1958, 0.5259], ["O", 0.8771, 0.8733, 0.4573], ["O", 0.4646, 0.9651, 0.4832], ["O", 0.1473, 0.1662, 0.711], ["O", 0.105, 0.1883, 0.5584], ["O", 0.2524, 0.0048, 0.5315], ["O", 0.137, 0.6138, 0.9883], ["Be", 0.6314, 0.7449, 0.7451], ["Be", 0.4299, 0.6763, 0.8695], ["O", 0.7682, 0.929, 0.9647], ["O", 0.9792, 0.1211, 0.6282], ["O", 0.0248, 0.8845, 0.568], ["O", 0.5955, 0.7304, 0.97], ["Be", 0.551, 0.2852, 0.9154], ["O", 0.3711, 0.7239, 0.6693], ["Be", 0.3335, 0.4302, 0.6999], ["O", 0.1266, 0.3127, 0.8008], ["O", 0.1103, 0.333, 0.6389], ["Be", 0.2915, 0.85, 0.7575], ["O", 0.6174, 0.7762, 0.614], ["O", 0.9577, 0.9185, 0.7192], ["O", 0.008, 0.5468, 0.6498], ["Be", 0.707, 0.7129, 0.5811], ["Be", 0.8312, 0.425, 0.6924], ["O", 0.9452, 0.4584, 0.5807], ["Be", 0.3511, 0.6393, 0.6311], ["Be", 0.8799, 0.1875, 0.6573], ["Be", 0.5774, 0.4202, 0.697], ["O", 0.3057, 0.4515, 0.9618], ["O", 0.1344, 0.4607, 0.8704], ["In", 0.3694, 0.5573, 0.7881], ["O", 0.211, 0.8707, 0.6308], ["O", 0.8047, 0.2195, 0.5588], ["In", 0.0929, 0.7683, 0.5214], ["O", 0.0993, 0.6711, 0.5818], ["O", 0.631, 0.1125, 0.993], ["O", 0.2087, 0.1217, 0.6349], ["Be", 0.6629, 0.7319, 0.8829], ["O", 0.1084, 0.9919, 0.8703], ["O", 0.5034, 0.6845, 0.8206], ["Be", 0.7527, 0.9968, 0.6303], ["O", 0.6744, 0.2331, 0.8979], ["O", 0.3876, 0.7256, 0.7513], ["O", 0.1993, 0.4762, 0.7099], ["Be", 0.5127, 0.7612, 0.5771], ["O", 0.9065, 0.5005, 0.8412], ["Be", 0.6965, 0.8263, 0.943], ["Be", 0.0984, 0.1986, 0.6107], ["Be", 0.5224, 0.9955, 0.5288], ["In", 0.1879, 0.8428, 0.9025], ["Be", 0.0619, 0.3653, 0.8442], ["Be", 0.0303, 0.8061, 0.7442], ["Be", 0.9783, 0.4107, 0.6278], ["Be", 0.4424, 0.2551, 0.6456], ["O", 0.6173, 0.1194, 0.4483], ["In", 0.3018, 0.4081, 0.8983], ["O", 0.1474, 0.8482, 0.7777], ["O", 0.3742, 0.9116, 0.7962], ["O", 0.9478, 0.7485, 0.7869], ["O", 0.5786, 0.1225, 0.5406], ["Be", 0.6437, 0.619, 0.9398], ["O", 0.9813, 0.2678, 0.8693], ["Be", 0.8907, 0.0412, 0.7384]]}, "structure_after_r2scan": {"lattice_angstrom": [[10.88, 0.0, 0.0], [0.0, 10.88, 0.0], [0.0, 0.0, 31.148]], "sites_fractional": [["Si", 0.9772, 0.9886, 0.4438], ["Si", 0.2707, 0.2715, 0.4363], ["Si", 0.0048, 0.5284, 0.4405], ["Si", 0.2401, 0.6974, 0.4495], ["Si", 0.5095, 0.0162, 0.4344], ["Si", 0.7059, 0.2352, 0.4355], ["Si", 0.4244, 0.5063, 0.4492], ["Si", 0.7773, 0.7769, 0.4342], ["Si", 0.1265, 0.3891, 0.3974], ["Si", 0.3679, 0.1247, 0.3926], ["Si", 0.1274, 0.874, 0.3989], ["Si", 0.3798, 0.633, 0.3899], ["Si", 0.6132, 0.3852, 0.3923], ["Si", 0.8727, 0.1331, 0.3966], ["Si", 0.6279, 0.8798, 0.3934], ["Si", 0.8768, 0.631, 0.3917], ["Si", 0.0028, 0.256, 0.3524], ["Si", 0.2451, 0.9959, 0.3508], ["Si", 0.0061, 0.7546, 0.3501], ["Si", 0.2506, 0.5029, 0.3496], ["Si", 0.4981, 0.2506, 0.3495], ["Si", 0.7533, 0.0052, 0.35], ["Si", 0.5072, 0.7561, 0.3487], ["Si", 0.7493, 0.5013, 0.3501], ["Si", 0.125, 0.125, 0.3056], ["Si", 0.375, 0.375, 0.3056], ["Si", 0.125, 0.625, 0.3056], ["Si", 0.375, 0.875, 0.3056], ["Si", 0.625, 0.125, 0.3056], ["Si", 0.875, 0.375, 0.3056], ["Si", 0.625, 0.625, 0.3056], ["Si", 0.875, 0.875, 0.3056], ["Si", 0.0, 0.0, 0.262], ["Si", 0.25, 0.25, 0.262], ["Si", 0.0, 0.5, 0.262], ["Si", 0.25, 0.75, 0.262], ["Si", 0.5, 0.0, 0.262], ["Si", 0.75, 0.25, 0.262], ["Si", 0.5, 0.5, 0.262], ["Si", 0.75, 0.75, 0.262], ["Si", 0.125, 0.375, 0.2183], ["Si", 0.375, 0.125, 0.2183], ["Si", 0.125, 0.875, 0.2183], ["Si", 0.375, 0.625, 0.2183], ["Si", 0.625, 0.375, 0.2183], ["Si", 0.875, 0.125, 0.2183], ["Si", 0.625, 0.875, 0.2183], ["Si", 0.875, 0.625, 0.2183], ["Si", 0.0, 0.25, 0.1746], ["Si", 0.25, 0.0, 0.1746], ["Si", 0.0, 0.75, 0.1746], ["Si", 0.25, 0.5, 0.1746], ["Si", 0.5, 0.25, 0.1746], ["Si", 0.75, 0.0, 0.1746], ["Si", 0.5, 0.75, 0.1746], ["Si", 0.75, 0.5, 0.1746], ["Si", 0.125, 0.125, 0.131], ["Si", 0.375, 0.375, 0.131], ["Si", 0.125, 0.625, 0.131], ["Si", 0.375, 0.875, 0.131], ["Si", 0.625, 0.125, 0.131], ["Si", 0.875, 0.375, 0.131], ["Si", 0.625, 0.625, 0.131], ["Si", 0.875, 0.875, 0.131], ["Si", 0.0044, 0.9956, 0.0853], ["Si", 0.2488, 0.2488, 0.0867], ["Si", 0.9992, 0.5014, 0.0855], ["Si", 0.2522, 0.7485, 0.0862], ["Si", 0.4989, 0.0012, 0.0903], ["Si", 0.7495, 0.245, 0.0878], ["Si", 0.5038, 0.4956, 0.0866], ["Si", 0.757, 0.743, 0.0863], ["Si", 0.123, 0.371, 0.0429], ["Si", 0.3736, 0.1182, 0.0447], ["Si", 0.1302, 0.8711, 0.0383], ["Si", 0.3795, 0.6204, 0.0436], ["Si", 0.6216, 0.3628, 0.0423], ["Si", 0.8712, 0.1168, 0.0442], ["Si", 0.6248, 0.8742, 0.0505], ["Si", 0.8752, 0.6206, 0.036], ["Si", 0.9743, 0.2611, 0.0025], ["Si", 0.2868, 0.9733, 0.998], ["Si", 0.0375, 0.7192, 0.9935], ["Si", 0.2417, 0.5072, 0.0011], ["Si", 0.5184, 0.2088, 1.0], ["Si", 0.7274, 0.0026, 0.0031], ["Si", 0.4937, 0.7683, 0.0056], ["Si", 0.7643, 0.4603, 0.9977], ["Be", 0.4601, 0.2171, 0.5622], ["Be", 0.3336, 0.9099, 0.5098], ["O", 0.0879, 0.6531, 0.4598], ["O", 0.8316, 0.698, 0.5889], ["In", 0.9248, 0.624, 0.8966], ["O", 0.3726, 0.3508, 0.7892], ["Be", 0.1365, 0.4736, 0.6605], ["O", 0.4239, 0.1626, 0.6063], ["O", 0.6585, 0.4176, 0.5601], ["O", 0.4397, 0.5032, 0.7102], ["O", 0.7235, 0.131, 0.6403], ["Be", 0.6297, 0.806, 0.6586], ["Be", 0.8849, 0.8353, 0.5922], ["In", 0.9994, 0.2606, 0.7474], ["In", 0.4897, 0.5089, 0.5539], ["O", 0.2775, 0.2083, 0.8936], ["O", 0.0191, 0.0502, 0.4905], ["O", 0.5281, 0.5417, 0.4854], ["In", 0.836, 0.3973, 0.5295], ["O", 0.3919, 0.8676, 0.986], ["O", 0.4973, 0.3664, 0.8837], ["O", 0.2585, 0.0338, 0.9506], ["O", 0.7876, 0.0021, 0.8396], ["O", 0.6025, 0.852, 0.8933], ["Be", 0.0756, 0.8134, 0.6088], ["O", 0.8315, 0.6928, 0.6914], ["O", 0.7367, 0.0313, 0.7589], ["O", 0.3263, 0.2822, 0.6797], ["Be", 0.0846, 0.7137, 0.8058], ["O", 0.528, 0.0851, 0.8081], ["O", 0.0615, 0.6784, 0.7178], ["Be", 0.8033, 0.1023, 0.8021], ["O", 0.5541, 0.6073, 0.8915], ["In", 0.1095, 0.1322, 0.9101], ["O", 0.6832, 0.6356, 0.7589], ["O", 0.5887, 0.8557, 0.7728], ["Be", 0.5566, 0.4823, 0.8666], ["In", 0.6958, 0.3127, 0.6133], ["In", 0.7804, 0.8442, 0.8036], ["O", 0.5071, 0.047, 0.7232], ["Be", 0.2719, 0.8258, 0.6691], ["O", 0.4471, 0.0243, 0.8962], ["O", 0.437, 0.9004, 0.5557], ["Be", 0.8588, 0.8333, 0.6795], ["In", 0.1108, 0.0147, 0.8078], ["O", 0.6004, 0.3036, 0.7294], ["Be", 0.46, 0.8833, 0.8996], ["O", 0.6944, 0.4889, 0.6876], ["O", 0.1656, 0.5268, 0.5422], ["Be", 0.5825, 0.0019, 0.7666], ["O", 0.5823, 0.7193, 0.6955], ["Be", 0.9597, 0.6331, 0.6872], ["O", 0.7296, 0.2802, 0.4849], ["O", 0.9498, 0.0887, 0.7808], ["O", 0.88, 0.1404, 0.7042], ["O", 0.7937, 0.9466, 0.5838], ["In", 0.8198, 0.3012, 0.87], ["Be", 0.3915, 0.0373, 0.8071], ["O", 0.7318, 0.9048, 0.667], ["O", 0.0244, 0.7606, 0.9415], ["Be", 0.7071, 0.6224, 0.7029], ["Be", 0.4318, 0.6607, 0.7036], ["In", 0.3013, 0.0123, 0.5927], ["In", 0.3246, 0.0982, 0.7215], ["O", 0.7206, 0.6908, 0.8353], ["O", 0.2376, 0.5228, 0.6277], ["O", 0.0282, 0.1813, 0.9642], ["O", 0.3635, 0.7822, 0.8924], ["O", 0.2522, 0.9157, 0.7086], ["In", 0.2084, 0.35, 0.5336], ["Be", 0.3639, 0.1193, 0.9215], ["O", 0.7211, 0.7013, 0.4732], ["In", 0.6281, 0.0445, 0.8735], ["O", 0.85, 0.3297, 0.655], ["O", 0.465, 0.2236, 0.9503], ["In", 0.6662, 0.1407, 0.7047], ["O", 0.2063, 0.2247, 0.4816], ["O", 0.9471, 0.4635, 0.4823], ["Be", 0.2592, 0.2679, 0.7951], ["Be", 0.1874, 0.2372, 0.667], ["In", 0.9279, 0.0624, 0.557], ["O", 0.7511, 0.2359, 0.8109], ["O", 0.9624, 0.8491, 0.6401], ["O", 0.2554, 0.7915, 0.4922], ["O", 0.6889, 0.4902, 0.9544], ["O", 0.7554, 0.6998, 0.9177], ["Be", 0.9343, 0.5985, 0.6006], ["Be", 0.4522, 0.7977, 0.7879], ["O", 0.2794, 0.122, 0.7907], ["O", 0.0925, 0.6872, 0.857], ["Be", 0.1633, 0.562, 0.5891], ["O", 0.8924, 0.42, 0.7375], ["O", 0.6009, 0.6853, 0.5449], ["In", 0.8438, 0.5465, 0.7891], ["O", 0.5375, 0.3441, 0.6483], ["O", 0.388, 0.3591, 0.4512], ["O", 0.322, 0.562, 0.8565], ["O", 0.3984, 0.6517, 0.5844], ["Be", 0.1747, 0.5607, 0.8462], ["O", 0.296, 0.5651, 0.4698], ["O", 0.8758, 0.3647, 0.9839], ["O", 0.5999, 0.4772, 0.8189], ["O", 0.1621, 0.5872, 0.7889], ["Be", 0.1378, 0.5738, 0.7386], ["O", 0.3947, 0.3409, 0.5503], ["Be", 0.6181, 0.6506, 0.4979], ["Be", 0.6159, 0.621, 0.8078], ["Be", 0.149, 0.1101, 0.5113], ["In", 0.5669, 0.2936, 0.7954], ["In", 0.0674, 0.9989, 0.6711], ["Be", 0.6815, 0.2017, 0.5247], ["O", 0.875, 0.8806, 0.4546], ["O", 0.4586, 0.9633, 0.4812], ["O", 0.1367, 0.163, 0.7101], ["O", 0.0989, 0.1976, 0.5561], ["O", 0.2497, 0.0175, 0.5279], ["O", 0.1391, 0.6101, 0.9865], ["Be", 0.6135, 0.7506, 0.7419], ["Be", 0.4229, 0.6654, 0.8682], ["O", 0.7554, 0.9279, 0.9596], ["O", 0.9662, 0.122, 0.6231], ["O", 0.015, 0.8708, 0.562], ["O", 0.5848, 0.7258, 0.9667], ["Be", 0.5552, 0.2767, 0.9151], ["O", 0.3502, 0.712, 0.6661], ["Be", 0.3242, 0.4204, 0.7013], ["O", 0.1218, 0.3021, 0.7979], ["O", 0.095, 0.3279, 0.6392], ["Be", 0.2739, 0.8406, 0.7561], ["O", 0.5969, 0.7847, 0.6123], ["O", 0.9438, 0.9049, 0.7202], ["O", 0.9937, 0.5331, 0.6542], ["Be", 0.6927, 0.7215, 0.5822], ["Be", 0.8113, 0.415, 0.6957], ["O", 0.9238, 0.4583, 0.5846], ["Be", 0.3345, 0.6272, 0.6276], ["Be", 0.8686, 0.1789, 0.6552], ["Be", 0.5666, 0.4161, 0.6954], ["O", 0.309, 0.4524, 0.96], ["O", 0.1328, 0.4394, 0.8687], ["In", 0.366, 0.5466, 0.787], ["O", 0.2017, 0.871, 0.6273], ["O", 0.7962, 0.2121, 0.556], ["In", 0.0944, 0.719, 0.5266], ["O", 0.0714, 0.6712, 0.5926], ["O", 0.6291, 0.1113, 0.9918], ["O", 0.1927, 0.1196, 0.634], ["Be", 0.6571, 0.7165, 0.879], ["O", 0.114, 0.9732, 0.8718], ["O", 0.4837, 0.6857, 0.8182], ["Be", 0.7409, 0.9906, 0.6269], ["O", 0.6775, 0.2128, 0.9021], ["O", 0.3741, 0.72, 0.7485], ["O", 0.1902, 0.4686, 0.7093], ["Be", 0.4951, 0.7648, 0.5761], ["O", 0.8762, 0.4803, 0.8519], ["Be", 0.6881, 0.8183, 0.9394], ["Be", 0.0866, 0.1994, 0.6089], ["Be", 0.5069, 0.0035, 0.5275], ["In", 0.1779, 0.8129, 0.9004], ["Be", 0.0753, 0.3325, 0.8445], ["Be", 0.0145, 0.7921, 0.7456], ["Be", 0.9615, 0.4035, 0.6312], ["Be", 0.4251, 0.262, 0.6427], ["O", 0.6149, 0.1188, 0.4462], ["In", 0.3067, 0.3968, 0.8979], ["O", 0.133, 0.8359, 0.7781], ["O", 0.3588, 0.9066, 0.7935], ["O", 0.9361, 0.7289, 0.7874], ["O", 0.5569, 0.1367, 0.5363], ["Be", 0.636, 0.612, 0.9376], ["O", 0.9964, 0.2312, 0.8667], ["Be", 0.8801, 0.0291, 0.7382]]}, "definitions": "The barrier for holes is the channel's valence edge less the insulator's, and that for electrons is the insulator's conduction edge less the channel's. By our own rule, the glass's valence edge passes over one filled level for every 20 anions, which in oxides usually puts it 0.2 to 0.7 eV under the highest, and with nitrogen can put it further. Its conduction edge passes over up to as many empty levels that are spread over fewer than ten atoms.", "notes_on_the_results": {"why_null": "Most of this design's stacks have no gap, so charge can cross their interfaces and pin the line-up. The mean barriers are left null, as are those of each stack with no gap."}, "run_times": ["r²SCAN and HSE06 on the channel's crystal in our DFT code (8 atoms): 26 s on 16 vCPUs (Intel Xeon).", "melt, quench and vibrations of the glass with PET-MAD, 6 runs (142 atoms): 2,126 to 3,503 s each on 4 vCPUs (AMD EPYC, Intel Xeon).", "r²SCAN relaxation of the glass in our DFT code, 6 runs (142 atoms): 213 to 849 s each on 16 vCPUs (AMD EPYC).", "levels of the glass in our DFT code, once with HSE06 and twice with dielectric-dependent PBE0, 6 runs (142 atoms): 196 to 513 s each on 16 vCPUs (AMD EPYC).", "melt and quench of the insulator on the channel with PET-MAD, 10 runs (261 atoms): 742 to 6,594 s each on 16 vCPUs (AMD EPYC, Intel Xeon).", "r²SCAN relaxation of the stack in our DFT code, 10 runs (261 atoms): 170 to 420 s each on 16 vCPUs (AMD EPYC, Intel Xeon)."]}